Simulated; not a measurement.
{"material": "Al3Ir", "structure_type": "space group P6_3/mmc", "space_group": "P6_3/mmc (194)", "method": "Plane-wave PAW DFT, on a perfect, fully ordered crystal. r²SCAN, PBEsol and RPBE each relaxed it at 0 K within its space group, and searched its primitive cell for a lower electronic or magnetic state. Each keeps its own lattice. The main method is r²SCAN, whose lattice and moments any further method takes, with no such search. Spin–orbit coupling is left out unless it's named. The linearised Boltzmann equation was solved with harmonic phonons and their couplings from density-functional perturbation theory. It leaves out thermal expansion, anharmonicity, defects, and scattering by other electrons or by spins. A mean resistivity is that of the mean conductivity. A mean free path is the Fermi surface's ρλ over the resistivity, unless it's weighted by the current.", "lab_check": "This method missed its lab check. At room temperature the main method differed from the measured phonon-limited resistivities of 10 compounds by a factor of 1.6 on average (7 too low). Studies of one compound can differ by 70%. It differed from 16 less certain values, most of which include defects' resistance, by a factor of 1.9 on average (15 too low).", "conventional_cell_by_method": {"r²SCAN": {"a_A": 4.2718, "c_A": 7.7455}, "PBEsol": {"a_A": 4.2681, "c_A": 7.7338}, "RPBE": {"a_A": 4.3211, "c_A": 7.8356}}, "primitive_cell_in_r²SCAN": {"vectors_A": [[4.2718, 0.0, 0.0], [-2.1359, 3.6995, 0.0], [0.0, 0.0, 7.7455]], "fractional_sites": [["Al", 0.0, 0.0, 0.25], ["Al", 0.0, 0.0, 0.75], ["Al", 0.3333, 0.6667, 0.5798], ["Al", 0.6667, 0.3333, 0.0798], ["Al", 0.6667, 0.3333, 0.4202], ["Al", 0.3333, 0.6667, 0.9202], ["Ir", 0.3333, 0.6667, 0.25], ["Ir", 0.6667, 0.3333, 0.75]]}, "doubts": ["Some of these results are doubtful; see the notes after them."], "by_method": {"r²SCAN": {"resistivity_uohm_cm": {"295 K": {"along a": 23.6, "along c": 31.3, "mean": 25.7}, "373 K": {"along a": 30.2, "along c": 40.0, "mean": 32.9}, "673 K": {"along a": 53.3, "along c": 70.0, "mean": 57.9}}, "at_295_K": {"mean_free_path_nm": {"along a": 14.6, "along c": 6.27}, "current_weighted_mean_free_path_nm": {"along a": 23.8, "along c": 14.0}}, "on_the_0_K_Fermi_surface": {"electron_phonon_coupling": 0.634, "transport_coupling": {"along a": 0.314, "along c": 0.515}, "log_mean_phonon_meV": 12.2, "squared_plasma_energy_eV2": {"along a": 11.2, "along c": 12.9}}}, "r²SCAN with spin–orbit coupling": {"resistivity_uohm_cm": {"295 K": {"along a": 28.7, "along c": 34.3, "mean": 30.3}, "373 K": {"along a": 36.7, "along c": 43.9, "mean": 38.8}, "673 K": {"along a": 64.2, "along c": 77.3, "mean": 68.0}}, "at_295_K": {"mean_free_path_nm": {"along a": 12.4, "along c": 5.77}, "current_weighted_mean_free_path_nm": {"along a": 19.1, "along c": 12.5}}, "on_the_0_K_Fermi_surface": {"electron_phonon_coupling": 0.645, "transport_coupling": {"along a": 0.333, "along c": 0.525}, "log_mean_phonon_meV": 12.2, "squared_plasma_energy_eV2": {"along a": 10.0, "along c": 12.2}}}}, "no_result_at_295_K": {"PBEsol": "Its harmonic phonons have imaginary modes, of up to 3.6i meV, beside which the resistivity has no converged value. With any such modes left out, the bulk's mean came to 26.5 µΩ cm at 295 K, which may be far off.", "RPBE": "Its harmonic phonons have imaginary modes, of up to 2.6i meV, beside which the resistivity has no converged value. With any such modes left out, the bulk's mean came to 29.4 µΩ cm at 295 K, which may be far off."}, "no_result_at_373_K": {"PBEsol": "Its harmonic phonons have imaginary modes, of up to 3.6i meV, beside which the resistivity has no converged value. With any such modes left out, the bulk's mean came to 34.2 µΩ cm at 373 K, which may be far off.", "RPBE": "Its harmonic phonons have imaginary modes, of up to 2.6i meV, beside which the resistivity has no converged value. With any such modes left out, the bulk's mean came to 37.9 µΩ cm at 373 K, which may be far off."}, "no_result_at_673_K": {"PBEsol": "Its harmonic phonons have imaginary modes, of up to 3.6i meV, beside which the resistivity has no converged value. With any such modes left out, the bulk's mean came to 62.4 µΩ cm at 673 K, which may be far off.", "RPBE": "Its harmonic phonons have imaginary modes, of up to 2.8i meV, beside which the resistivity has no converged value. With any such modes left out, the bulk's mean came to 68.3 µΩ cm at 673 K, which may be far off."}, "mean_resistivity_at_295_K": {"range_across_methods_as_percent_of_their_mean": 16.0, "over_copper's_in_the_same_functional": {"r²SCAN": 15.5, "r²SCAN with spin–orbit coupling": 18.3}}, "convergence_in_r²SCAN_at_295_K": {"meshes": {"electrons": [16, 16, 8], "phonons": [4, 4, 2], "scattering": [16, 16, 8]}, "compared_with": "only a scattering mesh of half the divisions", "largest_change_of_the_resistivity_along_an_axis_percent": 1.1}, "notes_on_the_results": {"doubts": ["Its lattice has imaginary harmonic phonons at 295 K in PBEsol and RPBE, of up to 3.6i meV. Whether the real crystal keeps this structure wasn't calculated."]}, "run_times": ["r²SCAN relaxation of the crystal, with a search for lower electronic states, in the DFT code (8 atoms): 66 s on 16 vCPUs (AMD EPYC).", "PBEsol relaxation of the crystal, with a search for lower electronic states, in the DFT code (8 atoms): 32 s on 32 vCPUs (AMD EPYC).", "RPBE relaxation of the crystal, with a search for lower electronic states, in the DFT code (8 atoms): 36 s on 32 vCPUs (AMD EPYC).", "r²SCAN phonons and phonon-limited resistivity, in the DFT code, 2 runs (8 atoms): 781 to 1,035 s each on 32 vCPUs (AMD EPYC).", "PBEsol phonons and phonon-limited resistivity, in the DFT code, 2 runs (8 atoms): 404 to 527 s each on 32 vCPUs (AMD EPYC).", "RPBE phonons and phonon-limited resistivity, in the DFT code, 2 runs (8 atoms): 620 to 1,615 s each on 32 vCPUs (AMD EPYC, Intel Xeon).", "r²SCAN with spin–orbit coupling phonons and phonon-limited resistivity, in the DFT code, 2 runs (8 atoms): 3,345 to 5,348 s each on 32 vCPUs (AMD EPYC)."]}